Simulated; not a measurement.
{"formula": "Y6Sb3As2Te", "space_group": "C2/m", "property": "orbital make-up of the electronic states", "method": {"name": "r²SCAN+rVV10, with Löwdin's projections of the states", "program": "our DFT code", "known_error": "In our tests on 61 crystals, our DFT code and VASP agreed within 0.05 eV on a centre and 1 point on a share nine times in ten, but another choice of orbitals often changes a share by 10 to 60% of itself, and typically moves a centre by 0.1 eV, or by 0.3 for an early metal's d and 0.7 for a metal's p."}, "notes": ["Our DFT code projects the states on free atoms' orbitals, made orthogonal by Löwdin's method, and our own script averages over energy, so counts and shares are approximate.", "A shell's centre is the mean energy of the middle 80% of its filled states, over all its element's atoms, and its marks are the means around their 10% and 90% points. Its count includes its share of the bonds, so a formally empty shell has one too.", "Energies are from the Fermi level, and states are counted down to −17 eV. A shell may have gaps between its marks, so its centre is a mean and needn't be a level. Weight in a distant band can pull a mark far out, and the centre too.", "Densities of states are of both spins, and are converged to about 5%, except beside narrow peaks and in dips. Those at the Fermi level are averaged over about 0.1 eV, so beside a steep edge they take in its tail.", "The rest of the states lies in shells that aren't named, such as most elements' outer s, or in no orbital, as between the atoms. Most metals' empty p shells aren't projected on, so their neighbours' counts and shares take in part of that weight.", "The d shell of Y is wide enough to take in part of the neighbours' states, so its weight in the filled states and at the Fermi level can be too high.", "These states are calculated without spin–orbit coupling, which would split Sb 5p and Te 5p."], "structure": {"cell": {"a": 18.634, "b": 4.271, "c": 8.574, "beta": 103.21}, "sites": [["Y", "4i", 0.1712, 0, 0.0748], ["Y", "4i", 0.1718, 0, 0.5988], ["Y", "4i", 0.4931, 0, 0.2394], ["Sb", "2a", 0, 0, 0], ["Sb", "4i", 0.3375, 0, 0.6672], ["As", "4i", 0.3323, 0, 0.1659], ["Te", "2c", 0, 0, 0.5]], "relaxed_in": "r²SCAN+rVV10", "starting_structure": "a calculated one from the Alexandria database"}, "values": {"filled_shells": {"Y 4d": {"electrons_per_atom": 2.0, "centre_eV": null, "lower_mark_eV": null, "upper_mark_eV": -1.2}, "Sb 5s": {"electrons_per_atom": 1.5, "centre_eV": -9.53, "lower_mark_eV": -10.0, "upper_mark_eV": -8.7}, "Sb 5p": {"electrons_per_atom": 3.9, "centre_eV": -2.61, "lower_mark_eV": -4.1, "upper_mark_eV": -1.5}, "As 4s": {"electrons_per_atom": 1.5, "centre_eV": -11.04, "lower_mark_eV": -11.3, "upper_mark_eV": -10.5}, "As 4p": {"electrons_per_atom": 4.0, "centre_eV": -2.95, "lower_mark_eV": -4.2, "upper_mark_eV": -1.9}, "Te 5s": {"electrons_per_atom": 1.6, "centre_eV": -12.58, "lower_mark_eV": -12.7, "upper_mark_eV": -11.9}, "Te 5p": {"electrons_per_atom": 4.5, "centre_eV": -4.24, "lower_mark_eV": -5.1, "upper_mark_eV": -2.6}}, "states_at_the_fermi_level_per_eV_per_atom": 0.18, "mean_states_per_eV_per_atom_in_ranges_from_the_fermi_level": {"−1.5 to 0 eV": 0.17, "−0.3 to 0 eV": 0.16, "0 to 0.3 eV": 0.25, "0 to 1.5 eV": 0.43}, "shares_at_the_fermi_level_percent": {"Y 4d": 80, "Sb 5p": 9, "As 4p": 4, "Te 5p": 2, "the rest": 5}, "states_at_the_fermi_level_per_eV_per_atom_of_its_element": {"Y 4d": 0.29, "Sb 5s": 0.001, "Sb 5p": 0.061, "As 4s": 0.001, "As 4p": 0.044, "Te 5s": 0.002, "Te 5p": 0.047}}, "ground_state": {"method": "r²SCAN+rVV10", "program": "our DFT code", "energy_above_hull_meV_per_atom": 25, "magnetic_order": "none"}, "notes_on_the_results": {"notes": ["Part of Y 4d lies far down, among the s bands, which pull its lower mark down to −8.5 eV, and can pull its centre too, which comes out at −3.15 eV, so neither is given as a value.", "Within 1.5 eV of the Fermi level the density of states, per eV and atom and averaged over about 0.1 eV, is highest (0.73) at the upper end of that range. Within 1.5 eV of the Fermi level it is lowest (0.092) at −0.80 eV."]}, "run_times": {"this_property": ["Our DFT code, r²SCAN+rVV10 single point with density of states (12 atoms, 405 k-points, 2,048-point k-mesh for the density of states): 1.9 min on 16 vCPUs (AMD EPYC)."]}}